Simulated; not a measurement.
{"formula": "C6H6CdN8O4", "space_group": "C2/c", "property": "band gap under pressure", "method": {"name": "r²SCAN+rVV10, from cells of slightly less and more volume with the shape and atoms relaxed, at 0 K", "program": "dft", "known_error": "In our tests of r²SCAN on nine mostly stiff crystals without moments, the gap's dE/d ln V was on average 1.0 eV from the measured one and its dE/dP 7 meV per GPa, though a soft crystal's error per GPa can be many times that."}, "notes": ["The remaining notes are on the crystal's structure and ground state.", "The gap in r²SCAN+rVV10 is typically 20 to 30% too narrow, by our tests."], "caution": "Some of these results are doubtful; see the notes after them.", "structure": {"cell": {"a": 14.634, "b": 8.61, "c": 9.43, "beta": 117.33}, "sites": [["Cd", "4e", 0, 0.0374, 0.25], ["C", "8f", 0.0334, 0.2341, 0.5482], ["C", "8f", 0.0882, 0.3557, 0.6789], ["C", "8f", 0.2241, 0.106, 0.245], ["O", "8f", 0.0337, 0.1541, 0.9377], ["O", "8f", 0.0573, 0.2278, 0.4369], ["N", "8f", 0.1629, 0.4736, 0.055], ["N", "8f", 0.1747, 0.0231, 0.3056], ["N", "8f", 0.1757, 0.4241, 0.6702], ["N", "8f", 0.2469, 0.0576, 0.9297], ["H", "8f", 0.0332, 0.4481, 0.6629], ["H", "8f", 0.1138, 0.3044, 0.7967], ["H", "8f", 0.1898, 0.1795, 0.141]], "relaxed_in": "r²SCAN+rVV10", "starting_structure": "a measured one from the Crystallography Open Database"}, "values": {"gap_slope_with_pressure_meV_per_GPa": -43.7, "gap_slope_with_log_volume_eV": 0.87, "least_direct_gap_slope_with_log_volume_eV": null, "hydrostatic_bulk_modulus_GPa": 19.9}, "ground_state": {"method": "r²SCAN+rVV10", "program": "dft", "energy_above_hull_meV_per_atom": 278, "band_gap_eV": 4.44, "magnetic_order": "none"}, "notes_on_the_results": {"notes": ["With 2% less and more volume (steps of 0.02 in ln V), and the shape and atoms relaxed, the pressure changes by +0.43 and −0.37 GPa, which is a bulk modulus of 19.9 GPa. Each 1% of volume changes a by 0.06%, b by 1.06% and c by −0.06%, and the angles too.", "The r²SCAN+rVV10 gap changes by −20 meV when squeezed and by +15 meV when stretched, so dE/d ln V is 0.87 eV and dE/dP is −43.7 meV per GPa.", "The least direct gap changes by −21 meV when squeezed and by +7 meV when stretched. Those make no single slope. The squeezed side alone gives a dE/d ln V of 1.07 eV and the stretched side 0.34, and neither counts as a result.", "A slope of under 1 eV in the volume is within the method's error, so even its sign is unsure."]}, "run_times": {"this_property": ["r²SCAN+rVV10 relaxation in a fixed cell, 7 runs (50 atoms, 72 k-points): from 33 s (4 steps) to 67 s (9 steps) on 16 vCPUs (AMD EPYC), summing to 6.3 min.", "r²SCAN+rVV10 single point with band energies, 3 runs (50 atoms): from 11 s (24 k-points, bands at 27 k-points) to 16 s (3×3×3 k-mesh, bands at 28 k-points) on 16 vCPUs (AMD EPYC), summing to 39 s.", "Together these used 1.9 vCPU-hours."]}}